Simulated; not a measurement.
{"formula": "KYbW2O8", "space_group": "C2/c", "property": "a calculation that gave no result", "of": "the optical frequencies, with the atoms that move in each", "method": {"name": "lattice dynamics at Γ, starting from the crystal as relaxed in MS2", "program": "VASP 6.6.1", "in_general": "The harmonic frequencies at the zone centre of the primitive cell are calculated in the ground state's own method and magnetic order, for a metal or an insulator. They leave out the longitudinal shift, anharmonicity and the rest of the zone, so they can't show that a crystal is stable. Against 15 or more crystals' measurements, r²SCAN's and HSE06's highest frequency was typically 2 or 3% off, more if soft. Our DFT code gives the force constants, or VASP the forces on displaced atoms, from which our own scripts take them. The scripts impose the crystal's symmetry and the acoustic sum rule, and find the modes."}, "notes": ["Its times may leave out other runs that it had begun."], "structure": {"cell": {"a": 10.633, "b": 10.286, "c": 7.478, "beta": 130.8}, "sites": [["K", "4e", 0, 0.2017, 0.25], ["Yb", "4e", 0, 0.773, 0.25], ["W", "8f", 0.1972, 0.4994, 0.734], ["O", "8f", 0.0214, 0.3905, 0.9673], ["O", "8f", 0.1262, 0.0844, 0.6888], ["O", "8f", 0.1913, 0.4255, 0.4449], ["O", "8f", 0.2205, 0.1582, 0.1229]], "relaxed_in": "MS2", "starting_structure": "a calculated one from the Materials Project"}, "notes_on_the_results": {"notes": ["It was stopped before it finished."]}, "run_times": {"this_calculation": ["VASP, MS2 single point (24 atoms, 48 k-points, spin-polarised, light settings): 3.0 h on 16 vCPUs (AMD EPYC).", "VASP, MS2 single point (48 atoms, 32 k-points, spin-polarised): 4.6 h on 32 vCPUs (AMD EPYC).", "The learned potential PET-OMat, finite-difference Hessian to precondition DFT's relaxation (48 atoms): 16 s on 4 vCPUs (Intel Xeon).", "VASP, MS2 relaxation, unfinished (48 atoms, 18 k-points, spin-polarised): 15 h on 32 vCPUs (AMD EPYC).", "VASP, MS2 forces in one displaced cell for Γ phonons, unfinished (24 atoms, 5×5×5 k-mesh, spin-polarised): 4.0 h on 16 vCPUs (Intel Xeon).", "Together these used 739 vCPU-hours."]}}